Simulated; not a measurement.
{"formula": "RbNa2PuF6", "space_group": "R3", "property": "refractive index and optical absorption", "method": {"name": "r²SCAN by independent particles, moved to HSE06's gap, without excitons, local fields, phonons or spin–orbit coupling", "program": "dft", "known_error": "We have no test on magnets, and in our tests on 54 other crystals with direct gaps over 1.2 eV, it missed the refractive index measured below the gap by 3% on average."}, "notes": ["Spin–orbit coupling, which is left out, splits a partly filled f shell, and may change the gap and this spectrum markedly.", "The onsets share the error of HSE06's gap. We have no test on such magnets, and in our tests on four magnetic dioxides of actinides HSE06 missed the measured gap by 0.3 eV on average.", "Coordinates of k are in the reciprocal axes of the conventional cell.", "The remaining notes are on the crystal's structure and ground state.", "A partly filled 5f shell has several states in r²SCAN, and a calculation can end in one that is up to 0.1 eV per atom above the lowest, with another gap and another ranking of the magnetic orders.", "r²SCAN puts the filled 5f levels of plutonium too high and the empty ones too low, so the real gap may be much wider than r²SCAN's, as it was by 1.5 to 2 eV in our tests of three dioxides.", "With spin–orbit coupling a gap in r²SCAN is usually too narrow, so it needn't be nearer the real one than the gap without.", "r²SCAN can choose the wrong magnetic order, or give one to a crystal that really has none."], "caution": "Some of these results are doubtful; see the notes after them.", "values": {"refractive_index_at_long_wavelengths": 1.44, "electronic_permittivity": 2.08, "refractive_index_at_589_nm": 1.45, "birefringence_at_long_wavelengths": 0.01, "birefringence_at_589_nm": 0.011, "abbe_number": 73, "onset_of_direct_absorption_at_1_per_μm_eV": 4.33, "onset_above_band_gap_eV": 0.57, "onset_of_direct_absorption_at_10_per_μm_eV": 6.77, "direct_absorption_at_589_nm_per_μm": 0, "efficiency_of_an_ideal_solar_cell_0.5_μm_thick_by_direct_absorption_percent": 0.1}, "structure": {"cell": {"a": 6.075, "c": 15.585}, "sites": [["Rb", "3a", 0, 0, 0], ["Na", "3a", 0, 0, 0.2263], ["Na", "3a", 0, 0, 0.7368], ["Pu", "3a", 0, 0, 0.5241], ["F", "9b", 0.0254, 0.3381, 0.8069], ["F", "9b", 0.1204, 0.7542, 0.2946]], "relaxed_in": "r²SCAN", "starting_structure": "a calculated one from the Alexandria database"}, "ground_state": {"method": "r²SCAN", "program": "dft", "energy_above_hull_meV_per_atom": 67, "magnetic_order": "ferromagnetic", "kind_of_order_is_decided_in_this_method": false}, "notes_on_the_results": {"notes": ["Every transition is moved up by 2.52 eV, which makes the least direct gap 3.77 eV, as in HSE06. That is also its band gap, to within 0.02 eV.", "The transition across r²SCAN's least direct gap, at the zone-boundary point k = (0, 0.5, 1), is forbidden or nearly so: its Kane energy 2|p|²/m is under 0.01 eV. No transition at that point up to 3.0 eV higher has a mean Kane energy of 1 eV.", "Direct absorption that is under 1 per μm, but can still matter in a thick piece, begins at the least direct gap of 3.77 eV.", "Some polarisation reaches 1 per μm at 3.78 eV, but from 4.47 to 6.09 eV none does, and only at 6.33 eV do they all. By axis, it is first reached at 4.33 eV across c and 3.91 eV along c. In between, the strongest absorption falls back to 0.00 per μm, at 4.58 eV.", "Up to 11 eV, the mean ε₂, smoothed by 0.1 eV, has peaks of 0.76 at 7.0 eV and 0.34 at 8.9 eV.", "The shift exceeds the gap that it corrects, so the strength of the absorption near the edge is uncertain. Where that absorption is strong, the index is uncertain too, even at long wavelengths. In a magnet one shift for all transitions is crude, and those within an ion's own shell, which colour many such crystals, are missing. Its magnetic order, with its orbitals, has less symmetry than the given structure, and so adds to any difference between polarisations. Domains, or warmth, would average that part out. With Pu, spin–orbit coupling could lower the edge by anything from almost nothing to about 1.2 eV, and no value from this spectrum is corrected for that. If p, d or f levels of Pu form a band edge, spin–orbit coupling mixes them, which can brighten a weak or forbidden transition, though not one that parity forbids, and can shrink the spread between polarisations. r²SCAN misplaces the f levels of Pu, so the transitions from or to them are unreliable.", "A weaker band lies below the main absorption, and the onset at 1 per μm may be either's.", "The remaining notes are on the crystal's structure and ground state.", "The ground state's moments on plutonium are the spins alone, without the orbital moments that spin–orbit coupling brings. The real moments on plutonium, and their order, may be quite different, or they may vanish.", "The magnetic order is undecided, since the lowest states are too close to rank with confidence.", "A distortion to a lower symmetry strains the crystal by up to 0.6% and shifts atoms by up to 0.06 Å, which is averaged out in the structure that is given."]}, "run_times": {"this_property": ["HSE06 single point with band energies, 2 runs (10 atoms, 60 k-points, bands at 8 k-points, spin-polarised): 5.1 to 10 min each on 16 vCPUs (Intel Xeon).", "PBEsol+U single point, 2 runs (10 atoms, 3×3×3 k-mesh, spin-polarised): 22 to 56 s each on 4 vCPUs (Intel Xeon).", "PBEsol+U single point (10 atoms, 3×3×3 k-mesh, spin-polarised): 40 s on 16 vCPUs (Intel Xeon).", "PBEsol+U search for the lowest filling of the orbitals (10 atoms, 3×3×3 k-mesh, spin-polarised, light settings): 1.9 min on 4 vCPUs (Intel Xeon).", "r²SCAN single point with independent-particle optics, 2 runs (10 atoms, 6×6×6 k-mesh, spin-polarised): 59 s (1 k-point for the optics, 26 empty bands) and 3.1 min (47 empty bands, k·p interpolation between the k-points) on 16 vCPUs (AMD EPYC).", "Together these used 5.6 vCPU-hours."]}}